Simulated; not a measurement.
{"formula": "Ca2PbNpO6", "space_group": "R3", "property": "relaxed structure and formation energy", "method": {"name": "r²SCAN", "program": "dft", "known_error": "On compounds of Pa to Cm in our tests, with or without rVV10, it missed over 50 measured formation enthalpies by 0.07 to 0.08 eV per atom and 147 volumes by 2.2% on average."}, "notes": ["A learned potential took the relaxation's first steps, and DFT finished it. No distortion of lower symmetry was looked for, except any that an order of spins or orbitals brings, so the crystal may be unstable against one.", "The values with spin–orbit coupling rest on a further run, with no atom moved and the spins started along c. All the others leave it out. With Pa to Cm we haven't tested the coupling's effect on the formation energy against measurement, and it can differ much between functionals and between programs.", "The hull is built from a list of measured and predicted phases of these elements, in the same method. Most of those were relaxed by a learned potential and then loosely by DFT, which in a few left the potential's cell as it was.", "In our tests the cohesive energies of Th to Cm missed by up to 1 eV per atom.", "Without spin–orbit coupling, which lowers free atoms of Tl, Pb, Bi and Po, the cohesive energy is too high.", "A label such as Ca1 counts that element's sites, in the structure's order.", "The formation energy is relative to fcc Ca, fcc Pb, α-Np and O₂ molecules.", "Our list of phases has no other structure of this formula, so none was compared.", "A partly filled 5f shell has several states in r²SCAN, and a calculation can end in one that is up to 0.1 eV per atom above the lowest, with another gap and another ranking of the magnetic orders.", "The moments on neptunium are the spins alone, without the orbital moment, which opposes the spin and is usually as large or larger. The real moments on neptunium, and their order, may be quite different, or they may vanish.", "Neptunium has no stable isotope, so this crystal is radioactive.", "Its gap is called direct or indirect in the zone of the magnetic cell, which is twice as large as the crystal's primitive cell and folds its bands. r²SCAN puts the filled 5f levels of neptunium too high and the empty ones too low, so the real gap may be much wider than r²SCAN's, as it was by 1.5 to 2 eV in our tests of three dioxides.", "With spin–orbit coupling a gap in r²SCAN is usually too narrow, so it needn't be nearer the real one than the gap without.", "r²SCAN can choose the wrong magnetic order, or give one to a crystal that really has none."], "caution": "Some of these results are doubtful; see the notes after them.", "values": {"formation_energy_eV_per_atom": -2.827, "energy_above_hull_meV_per_atom": 64, "cohesive_energy_eV_per_atom": 5.67, "band_gap_eV": 2.14, "gap_is_direct": false, "least_direct_gap_eV": 2.15, "density_g_per_cm3": 6.61, "volume_Å3_per_atom": 15.58, "magnetic_order": "antiferromagnetic", "kind_of_order_is_decided_in_this_method": false, "net_moment_μB_per_formula_unit": 0.0, "formation_energy_with_spin_orbit_eV_per_atom": -2.824, "band_gap_with_spin_orbit_eV": 1.74, "dimensions_of_bonding": 3, "is_polar": true, "nearest_neighbours_Å": {"Np–O": 2.07, "Ca–O": 2.31, "Pb–O": 2.41}, "neighbours": {"Ca1": "6 O (3 at 2.31 and 3 at 2.44 Å) [CaO₆ octahedron, angles 73 to 106°]", "Ca2": "6 O (3 at 2.33 and 3 at 2.51 Å) [CaO₆ octahedron, angles 67 to 106°]", "Pb": "6 O (3 at 2.41 and 3 at 2.70 Å)", "Np": "6 O (3 at 2.07 and 3 at 2.08 Å) [NpO₆ octahedron, angles 84 to 98°]", "O1": "1 Np at 2.08 Å, 2 Ca at 2.31 and 2.51 Å and 1 Pb at 2.41 Å", "O2": "1 Np at 2.07 Å, 2 Ca at 2.33 and 2.44 Å and 1 Pb at 2.70 Å"}, "shortest_distances_of_other_pairs_Å": {"Ca–Np": 3.26, "Ca–Pb": 3.34}, "lowest_mixture_of_other_formulas": [{"formula": "Ca2NpO5", "space_group": "P2_1/c", "share_of_atoms": 0.8, "formation_energy_eV_per_atom": -3.302, "structure_is_by_analogy": true}, {"formula": "PbO", "space_group": "P4/nmm", "share_of_atoms": 0.2, "formation_energy_eV_per_atom": -1.248, "structure_is_from": "the Materials Project"}], "energy_above_that_mixture_meV_per_atom": 64}, "structure": {"cell": {"a": 5.889, "c": 15.561}, "sites": [["Ca", "3a", 0, 0, 0], ["Ca", "3a", 0, 0, 0.4854], ["Pb", "3a", 0, 0, 0.2145], ["Np", "3a", 0, 0, 0.695], ["O", "9b", 0.0096, 0.7328, 0.6096], ["O", "9b", 0.0156, 0.3727, 0.4273]], "relaxed_in": "r²SCAN", "before_relaxation": {"source": "a calculated one from the Alexandria database", "space_group": "R3", "cell": {"a": 5.932, "c": 15.75}, "sites": [["Ca", "3a", 0, 0, 0], ["Ca", "3a", 0, 0, 0.4854], ["Pb", "3a", 0, 0, 0.214], ["Np", "3a", 0, 0, 0.6948], ["O", "9b", 0.0085, 0.7319, 0.61], ["O", "9b", 0.0168, 0.3735, 0.4271]]}}, "notes_on_the_results": {"notes": ["The lowest orders that were compared lie within 1 meV per magnetic atom of each other, so in this method the crystal would order only below about 10 K, if at all, unless other pairs of spins couple more strongly.", "Through its 6 O, Ca1 shares a face with 1 Pb, edges with 3 Np, and corners with 6 Ca (Ca–O–Ca 121 to 133°) and 3 Pb. Through its 6 O, Ca2 shares a face with 1 Np, edges with 3 Pb, and corners with 6 Ca (Ca–O–Ca 121 to 133°) and 3 Np. Through its 6 O, Pb shares a face with 1 Ca, edges with 3 Ca, and corners with 3 Ca and 6 Np. Through its 6 O, Np shares a face with 1 Ca, edges with 3 Ca, and corners with 3 Ca and 6 Pb.", "The magnetic order is undecided, since the lowest states are too close to rank with confidence.", "The gap depends on the order: in r²SCAN and on the same k-points, another state, with a net moment of 1.0 μB per formula unit, has a gap that is 0.07 eV narrower."]}, "run_times": {"relaxation_and_ground_state": ["The learned potential PET-OMat, first guess at the structure, which DFT may not use (10 atoms): 7 s on 4 vCPUs (Intel Xeon).", "r²SCAN single point, 5 runs: from 3 s (10 atoms, 50 k-points, light settings) to 47 s (10 atoms, 4×4×4 k-mesh, spin-polarised) on 4 vCPUs, summing to 2.5 min.", "r²SCAN single point, 9 runs (spin-polarised): from 10 s (20 atoms, 32 k-points, light settings) to 3.7 min (20 atoms, 200 k-points) on 16 vCPUs, summing to 7.2 min.", "r²SCAN relaxation (10 atoms, 4×4×4 k-mesh, spin-polarised, 6 steps): 42 s on 16 vCPUs (Intel Xeon).", "r²SCAN single point with band energies, 3 runs (20 atoms, spin-polarised): from 33 s (24 k-points, bands at 15 k-points) to 4.3 min (200 k-points, bands at 59 k-points) on 16 vCPUs (Intel Xeon), summing to 9.0 min.", "r²SCAN+SOC single point with band energies, 2 runs (20 atoms, 24 k-points): 84 s (bands at 15 k-points) and 15 min (with a search for the band edges over many further k-points) on 16 vCPUs.", "Together these used 9.0 vCPU-hours."]}}